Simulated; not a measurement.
{"formula": "CrHfTaO6", "space_group": "P4_2nm", "property": "magnetic ordering temperature, exchange couplings and magnons", "method": {"name": "r²SCAN+U (U = 1 eV on Cr) fit to collinear orders' energies, with a classical Monte Carlo", "program": "The DFT code and UppASD 6.0.2", "known_error": "On oxides and fluorides with a U it was mostly too low, and came within a quarter of the measured ordering temperature for 7 of 9 in our first test but only 1 of 11 in a second, where it gave 0.1 to 2 times the measured one, and it was far too high for a ferromagnetic iodide."}, "notes": ["These values belong to the calculated collinear order, which may well not be the real one, and another order would have others.", "The couplings are from the energies of collinear orders, with the relaxed crystal held. 14 runs were made, in cells of up to 36 atoms. The k-meshes have 24 to 75 points.", "The model leaves out anisotropy, which can hold a collinear order against a small gain.", "The Curie–Weiss temperature is much rougher than an ordering temperature, and can have the wrong sign where couplings compete.", "A coupling's neighbours are the number of such pairs that an atom of its first site has, on average.", "With the same couplings, quantum spins S would have mean-field and Curie–Weiss temperatures (S + 1)/S times as large as these classical ones.", "With a U the couplings and magnons may still be too strong. Classical spins order too low, which can hide that in the temperature.", "The values leave out spin–orbit coupling.", "The remaining notes are on the crystal's structure and ground state.", "In our tests on oxides, the gap in r²SCAN with a U missed measured ones by 0.5 eV on average, and was about as often too wide as too narrow.", "r²SCAN+U can choose the wrong magnetic order, or give one to a crystal that really has none."], "caution": "Some of these results are doubtful; see the notes after them.", "structure": {"cell": {"a": 4.713, "c": 9.266}, "sites": [["Cr", "2a", 0, 0, 0], ["Hf", "2a", 0, 0, 0.3308], ["Ta", "2a", 0, 0, 0.6659], ["O", "4c", 0.189, 0.189, 0.8325], ["O", "4c", 0.1984, 0.1984, 0.5078], ["O", "4c", 0.2003, 0.2003, 0.162]], "relaxed_in": "r²SCAN+U (U = 1 eV on Cr)", "starting_structure": "a calculated one from the Alexandria database"}, "values": {"neel_temperature_K": null, "mean_field_temperature_K": null, "curie_weiss_temperature_K": -9.6, "model_keeps_the_order": false, "magnon_bandwidth_meV": null, "mean_spins_with_what_they_induce_μB": {"Cr": 3.0}, "chief_couplings": [{"pair": "Cr–Cr", "distance_Å": 4.71, "neighbours": 4, "spins": "half opposed", "J_meV": 0.0}, {"pair": "Cr–Cr", "distance_Å": 5.71, "neighbours": 4, "spins": "half opposed", "J_meV": -0.21}, {"pair": "Cr–Cr", "distance_Å": 5.71, "neighbours": 4, "spins": "half opposed", "J_meV": -0.05}, {"pair": "Cr–Cr", "distance_Å": 6.67, "neighbours": 2, "spins": "opposed", "J_meV": -0.72}, {"pair": "Cr–Cr", "distance_Å": 9.27, "neighbours": 2, "spins": "parallel", "J_meV": 0.01}]}, "ground_state": {"method": "r²SCAN+U", "program": "dft", "energy_above_hull_meV_per_atom": 23, "magnetic_order": "antiferromagnetic"}, "notes_on_the_results": {"notes": ["They are fitted to E = −Σ J e·e over pairs of unit vectors, so a positive J favours parallel spins. There are 5 couplings, out to 9.3 Å, which take in those of longer bonds. The fit has no separate term for 3 bonds within that reach. The fit misses the energies by 0.00 meV per spin, where those energies span 2.0 meV per spin.", "All of one atom's couplings add up to: Cr +1.46 meV. In such a sum each counts as positive where it favours this order. In the model, parallel spins lie 2.0 meV per spin above this order, with the structure held.", "Cooled in UppASD, the model ends in a spiral or canted state, 0.05 meV per spin below this order. That gain is 6.1% of the cooled state's energy. In that state the Cr–Cr pairs at 5.71 Å that are parallel in this order have a mean cosine of −0.17, and the Cr–Cr pairs at 5.71 Å that are opposed in this order have a mean cosine of −0.17.", "In a classical Monte Carlo (UppASD) the cooled state orders at 1.3 K, against 6.0 K in mean field. Since that state isn't the collinear order that was calculated, neither of its temperatures is given as a value. Many other orders have almost the same energy, and the order in which the simulated sample began may only be frozen in, so the Monte Carlo's figure is an upper bound."]}, "run_times": {"this_property": ["r²SCAN+U single point, 5 runs (36 atoms, spin-polarised): from 23 s (24 k-points) to 63 s (32 k-points) on 16 vCPUs (AMD EPYC), summing to 3.0 min.", "r²SCAN+U single point, 9 runs (spin-polarised): from 28 s (18 atoms, 75 k-points) to 69 s (36 atoms, 32 k-points) on 4 vCPUs (AMD EPYC), summing to 7.2 min.", "UppASD, classical Heisenberg Monte Carlo temperature scan with the model's ground state (4 spins and 32 couplings per cell, supercells of some thousands of spins): 37 s on 16 vCPUs (AMD EPYC).", "Together these used 87 vCPU-minutes."]}}